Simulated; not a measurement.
{"formula": "NdPmO2S", "space_group": "P3m1", "property": "effective masses", "method": {"name": "r²SCAN without spin–orbit coupling or phonons, as the bare bands' conductivity masses, averaged over each edge's carriers at 300 K", "program": "Our DFT code and BoltzTraP2 26.3.1", "known_error": "We have no test with 4f electrons in the core, and in our tests against HSE06 with spin–orbit coupling, r²SCAN's mean masses were 8% off for the electrons of 12 semiconductors and 13% off for the holes of nine, which were mostly too light."}, "notes": ["A carrier's mass is the harmonic mean over directions.", "The distance to the next band is the least at one k-point, among the states within 0.1 eV of the edge.", "Real 4f levels, which are left out, can lie within the gap, and then take the place of a band edge.", "The remaining notes are on the crystal's structure and ground state.", "Nd and Pm are calculated as trivalent, with their 4f electrons held in the core, so those moments and levels are left out. Their PAW files are pslibrary's, regenerated with an added f projector that was set by agreement with VASP.", "The gap in r²SCAN is usually too narrow, but the 4f levels that are left out, above all Pr's and Tb's, can really lie inside a wide gap, and make the real one narrower still."], "values": {"electron_mass_mₑ": 0.66, "electron_masses_by_direction_mₑ": {"in the ab plane": 0.6, "along c": 0.84}, "electron_density_of_states_mass_mₑ": 1.0, "effective_density_of_conduction_states_at_300_K_per_cm3": 2.7e+19, "conduction_bottom_at": "K", "distance_to_the_next_conduction_band_eV": 2.08, "hole_mass_mₑ": 1.3, "hole_masses_by_direction_mₑ": {"in the ab plane": 0.98, "along c": 3.5}, "hole_density_of_states_mass_mₑ": 2.8, "effective_density_of_valence_states_at_300_K_per_cm3": 1.2e+20, "valence_top_at": "A", "distance_to_the_next_valence_band_eV": 0.0}, "structure": {"cell": {"a": 3.953, "c": 6.809}, "sites": [["Nd", "1a", 0, 0, 0], ["Pm", "1b", "1/3", "2/3", 0.438], ["O", "1a", 0, 0, 0.3499], ["O", "1b", "1/3", "2/3", 0.0921], ["S", "1c", "2/3", "1/3", 0.7176]], "relaxed_in": "r²SCAN", "starting_structure": "a calculated one from the Open Quantum Materials Database"}, "ground_state": {"method": "r²SCAN", "program": "our DFT code", "energy_above_hull_meV_per_atom": 1, "magnetic_order_without_4f_moments": "none"}, "notes_on_the_results": {"notes": ["Two bands meet at the valence top, to within 5 meV."]}, "run_times": {"this_property": ["Our DFT code, r²SCAN single point with band energies, 6 runs (5 atoms, 144 k-points): from 7 s (bands at 14 k-points) to 25 s (bands at 320 k-points) on 4 vCPUs (Intel Xeon), summing to 91 s.", "BoltzTraP2, band interpolation and Boltzmann transport (5 atoms, 4 bands, 456 irreducible k-points): 41 s on 4 vCPUs (AMD EPYC).", "Together these used 8.8 vCPU-minutes."]}}